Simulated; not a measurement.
{"formula": "Li3Mn3VS8", "space_group": "R-3m", "property": "band gap", "method": {"name": "HSE06, without phonons or spin–orbit coupling", "program": "dft", "known_error": "In our tests HSE06 and r²SCAN disagreed on which magnets are half-metals, as on Co₂MnSi and Co₂FeSi, and we have no test of one spin's gap against measurement."}, "notes": ["HSE06 exaggerates a metal's splitting of the spins, and can make a half-metal of one that really has no such gap, or no moments.", "The calculation keeps the crystal's symmetry, so it could miss a gap that needs orbitals or charges to order, or atoms to pair.", "The remaining notes are on the crystal's structure and ground state.", "Without a U, r²SCAN can turn an insulating sulfide or selenide with moments into a metal, as r²SCAN did GaV₄S₈ in our tests, though most such metals had no gap in HSE06 either.", "r²SCAN can give a metal moments that are too large, or that the real one lacks, and can choose the wrong order."], "caution": "The crystal's structure or ground state is in some doubt; see the notes after the results.", "structure": {"cell": {"a": 6.996, "c": 18.093}, "sites": [["Li", "9d", 0.5, 0, 0.5], ["Mn", "9e", 0.5, 0, 0], ["V", "3a", 0, 0, 0], ["S", "6c", 0, 0, 0.2553], ["S", "18h", 0.1672, 0.8328, 0.5934]], "relaxed_in": "r²SCAN", "starting_structure": "a calculated one from the Alexandria database"}, "values": {"band_gap_eV": 0.0, "gap_of_one_spin_eV": 2.34}, "ground_state": {"method": "r²SCAN", "program": "dft", "energy_above_hull_meV_per_atom": 33, "band_gap_eV": 0.0, "magnetic_order": "ferromagnetic"}, "notes_on_the_results": {"notes": ["It is a half-metal in HSE06: the minority spin has a gap of 2.34 eV, with the Fermi level about 0.7 eV above the gap's lower edge.", "In r²SCAN it is a half-metal too.", "The remaining notes are on the crystal's structure and ground state.", "The V ions lie on a symmetry axis and, by a rough count from the net moment, may have their d level partly filled, and no run started from a Jahn–Teller distortion that alternates from ion to ion. So r²SCAN could have missed a gap that needs such a distortion, or an order of the orbitals or charges."]}, "run_times": {"this_property": ["HSE06 single point with band energies, 2 runs (15 atoms, 4×4×4 k-mesh, bands at 5 k-points, spin-polarised): 37 s to 1.9 min each on 16 vCPUs.", "PBEsol+U single point, 6 runs (15 atoms, 16 k-points, spin-polarised): 8 to 15 s each on 4 vCPUs (Intel Xeon), summing to 71 s.", "PBEsol+U search for the lowest filling of the orbitals (15 atoms, 16 k-points, spin-polarised, light settings): 39 s on 4 vCPUs (Intel Xeon).", "Together these used 48 vCPU-minutes."]}}